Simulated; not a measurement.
{"series": "Loss of X from Hf(NEt2)X3 as a radical, in the gas", "what_changes": "the ligand X", "about": "These values are gathered from the members' own records, and the series may have further members that aren't given here. A pair of members is compared in the methods that have both. The methods disagree on it if two put it in opposite orders, each by more than any stated margin, and it's otherwise too close to tell if one is within that margin. Signs are counted likewise. A percentage is null where the mean size is within the margin. Agreement between methods doesn't show that they're right.", "quantities": [{"quantity": "the reaction's enthalpy at 298 K, in kJ/mol", "methods_and_checks": ["Single points, in Gaussian bases, on PBE0-D3(BJ) structures, with shared vibrational and spin–orbit terms. CCSD(T) is in a triple-zeta basis, with MP2's correction to quadruple zeta. A member may never have been made. The check that follows covers only the members that are marked as within it. On 30 measured transition metals' bond enthalpies (nearly all to F, Cl or methyl, and none of them to Zr or Hf), ωB97M-V is off by a mean of 18 kJ/mol (4.8%), and passes the marks that were set beforehand."], "members": [{"member": "HfCl3(NEt2) (X = Cl)", "ωB97M-V": 515.9, "PBE0-D3(BJ)": 508.9, "r²SCAN-D4": 513.3, "ωB97M(2)": 514.0, "CCSD(T)": 512.5}, {"member": "Hf(NMe2)3(NEt2) (X = NMe2, dimethylamido)", "ωB97M-V": 398.1, "PBE0-D3(BJ)": 377.7, "r²SCAN-D4": 366.2, "ωB97M(2)": 399.5}, {"member": "Hf(NEt2)(OMe)3 (X = OMe, methoxo)", "ωB97M-V": 485.2, "PBE0-D3(BJ)": 463.7, "r²SCAN-D4": 459.8, "ωB97M(2)": 487.3, "CCSD(T)": 497.4}], "agreement": {"margin": 4.0, "all methods": {"on_each_member's_sign": {"agree": 3, "disagree": 0}, "on_each_pair's_order": {"agree": 3, "disagree": 0}}, "PBE0-D3(BJ) against ωB97M-V": {"on_each_member's_sign": {"agree": 3, "disagree": 0}, "on_each_pair's_order": {"agree": 3, "disagree": 0}, "mean_difference": -16.3, "mean_absolute_difference_as_percent_of_the_mean_size": 3.5, "mean_absolute_difference_in_changes_between_members_as_percent_of_their_mean_size": 12.3}, "r²SCAN-D4 against ωB97M-V": {"on_each_member's_sign": {"agree": 3, "disagree": 0}, "on_each_pair's_order": {"agree": 3, "disagree": 0}, "mean_difference": -20.0, "mean_absolute_difference_as_percent_of_the_mean_size": 4.3, "mean_absolute_difference_in_changes_between_members_as_percent_of_their_mean_size": 24.9}, "ωB97M(2) against ωB97M-V": {"on_each_member's_sign": {"agree": 3, "disagree": 0}, "on_each_pair's_order": {"agree": 3, "disagree": 0}, "mean_difference": 0.533, "mean_absolute_difference_as_percent_of_the_mean_size": 0.4, "mean_absolute_difference_in_changes_between_members_as_percent_of_their_mean_size": 3.4}, "CCSD(T) against ωB97M-V": {"on_each_member's_sign": {"agree": 2, "disagree": 0}, "on_each_pair's_order": {"agree": 1, "disagree": 0}, "mean_difference": 4.4, "mean_absolute_difference_as_percent_of_the_mean_size": 1.6, "mean_absolute_difference_in_changes_between_members_as_percent_of_their_mean_size": 50.8}}}, {"quantity": "the length of the bond that breaks, in Å", "methods_and_checks": ["Relaxed in PBE0-D3(BJ), in the DFT code. On 33 measured gas-phase bond lengths, PBE0-D3(BJ) is off by a mean of 0.009 Å (0.5%), and passes the marks that were set beforehand."], "members": [{"member": "HfCl3(NEt2) (X = Cl)", "PBE0-D3(BJ)": 2.338}, {"member": "Hf(NMe2)3(NEt2) (X = NMe2, dimethylamido)", "PBE0-D3(BJ)": 2.043}, {"member": "Hf(NEt2)(OMe)3 (X = OMe, methoxo)", "PBE0-D3(BJ)": 1.922}]}]}